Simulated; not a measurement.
{"formula": "HfTa5C4", "space_group": "C2/m", "property": "relaxed structure and formation energy", "method": {"name": "r²SCAN", "program": "dft", "known_error": "On alloys and other crystals with few anions or none in our tests, it missed measured formation enthalpies by 0.05 eV per atom and volumes by 1.5% on average. Its competing phases and elements may have used any of our builds. Put on one zero, their energies agreed within 0.13 meV per atom in nine of ten, but about one magnetic run in fifty ended in another state."}, "notes": ["A learned potential took the relaxation's first steps, and DFT finished it. No distortion of lower symmetry was looked for, except any that an order of spins or orbitals brings, so the crystal may be unstable against one.", "The values with spin–orbit coupling rest on a further run, with no atom moved. All the others leave it out.", "The hull is built from a list of measured and predicted phases of these elements, in the same method. Most of those were relaxed by a learned potential and then loosely by DFT, which in a few left the potential's cell as it was.", "In our tests the cohesive energies of 22 transition metals missed by 0.4 eV per atom on average, and a compound carries its elements' errors in proportion.", "The states at the Fermi level are averaged over about 0.1 eV.", "A label such as Ta1 counts that element's sites, in the structure's order.", "The formation energy is relative to hcp Hf, bcc Ta and graphite.", "Our list of phases has no other structure of this formula, so none was compared."], "values": {"formation_energy_eV_per_atom": -0.684, "energy_above_hull_meV_per_atom": 107, "cohesive_energy_eV_per_atom": 8.34, "band_gap_eV": 0.0, "states_at_fermi_level_per_eV_per_atom": 0.27, "unenhanced_sommerfeld_coefficient_mJ_per_K2_per_mol_of_atoms": 0.64, "density_g_per_cm3": 14.31, "volume_Å3_per_atom": 13.12, "magnetic_order": "none", "formation_energy_with_spin_orbit_eV_per_atom": -0.692, "band_gap_with_spin_orbit_eV": 0.0, "states_at_fermi_level_with_spin_orbit_per_eV_per_atom": 0.28, "dimensions_of_bonding": 3, "is_polar": false, "nearest_neighbours_Å": {"Ta–C": 2.18, "Hf–C": 2.25}, "neighbours": {"Hf": "6 C at 2.25 Å, 10 Ta (4 at 3.11, 4 at 3.12 and 2 at 3.14 Å) and 2 Hf at 3.13 Å [HfC₆ octahedron]", "Ta1": "4 C at 2.18 Å, 10 Ta (2 at 3.13, 4 at 3.14 and 4 at 3.19 Å) and 2 Hf at 3.14 Å", "Ta2": "3 C at 2.19 Å, 10 Ta at 3.04 to 3.24 Å and 2 Hf at 3.12 Å", "Ta3": "4 C (2 at 2.18, 1 at 2.21 and 1 at 2.26 Å), 10 Ta at 3.04 to 3.24 Å and 2 Hf at 3.11 Å", "C1": "5 Ta (2 at 2.18, 2 at 2.19 and 1 at 2.21 Å) and 1 Hf at 2.25 Å", "C2": "4 Ta (2 at 2.18, 1 at 2.19 and 1 at 2.26 Å) and 2 Hf at 2.25 Å"}, "lowest_mixture_of_other_formulas": [{"formula": "Ta2C", "space_group": "P-3m1", "share_of_atoms": 0.6, "formation_energy_eV_per_atom": -0.698, "structure_is_from": "the Materials Project"}, {"formula": "HfTaC2", "space_group": "R-3m", "share_of_atoms": 0.4, "formation_energy_eV_per_atom": -0.931, "structure_is_from": "the Materials Project"}], "energy_above_that_mixture_meV_per_atom": 107}, "structure": {"cell": {"a": 13.739, "b": 3.132, "c": 6.286, "beta": 103.97}, "sites": [["Hf", "2a", 0, 0, 0], ["Ta", "2c", 0, 0, 0.5], ["Ta", "4i", 0.332, 0, 0.672], ["Ta", "4i", 0.3347, 0, 0.1577], ["C", "4i", 0.169, 0, 0.086], ["C", "4i", 0.496, 0, 0.7401]], "relaxed_in": "r²SCAN", "before_relaxation": {"source": "a calculated one from the Alexandria database", "space_group": "C2/m", "cell": {"a": 13.791, "b": 3.148, "c": 6.315, "beta": 104}, "sites": [["Hf", "2a", 0, 0, 0], ["Ta", "2c", 0, 0, 0.5], ["Ta", "4i", 0.3319, 0, 0.6722], ["Ta", "4i", 0.3348, 0, 0.1567], ["C", "4i", 0.1691, 0, 0.0867], ["C", "4i", 0.4961, 0, 0.7404]]}}, "notes_on_the_results": {"notes": ["Through its 6 C, Hf shares edges with 2 Hf and 10 Ta, and corners with 6 Ta. Through its 4 C, Ta1 shares edges with 2 Hf and 2 Ta, and corners with 4 Hf and 8 Ta (Ta–C–Ta 90 to 94°). Through its 3 C, Ta2 shares edges with 2 Hf and 1 Ta, and corners with 9 Ta (Ta–C–Ta 92 to 178°). Through its 4 C, Ta3 shares edges with 2 Hf and 3 Ta, and corners with 1 Hf and 9 Ta (Ta–C–Ta 90 to 178°).", "No lower state came from starting with parallel spins."]}, "run_times": {"relaxation_and_ground_state": ["The learned potential PET-MAD, first guess at the structure, which DFT may not use (10 atoms): 15 s on 4 vCPUs (AMD EPYC).", "r²SCAN single point, 2 runs (10 atoms): 9 s (80 k-points, spin-polarised) and 14 s (288 k-points, light settings) on 4 vCPUs (Intel Xeon).", "r²SCAN single point, 3 runs (10 atoms): from 6 s to 6 s (both of those: 288 k-points, spin-polarised, light settings) on 16 vCPUs (AMD EPYC), summing to 18 s.", "r²SCAN relaxation, 2 runs (10 atoms): 11 s (756 k-points, 4 steps) and 14 s (288 k-points, 5 steps) on 16 vCPUs (AMD EPYC).", "r²SCAN single point with band energies (10 atoms, 405 k-points, bands at 463 k-points): 9 s on 16 vCPUs (AMD EPYC).", "r²SCAN single point with density of states (10 atoms, 135 k-points, 1,080-point k-mesh for the density of states): 6 s on 16 vCPUs (Intel Xeon 6975P-C).", "r²SCAN+SOC single point with density of states (10 atoms, 135 k-points, 1,080-point k-mesh for the density of states): 29 s on 16 vCPUs (AMD EPYC).", "Together these used 26 vCPU-minutes."]}}